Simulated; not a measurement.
{"formula": "NiPd5Au6", "space_group": "Immm", "property": "electric field gradients and quadrupole couplings", "method": {"name": "r²SCAN", "program": "dft", "known_error": "In our tests on 74 crystals, none a known magnet or with a U, 83 quadrupole couplings lay typically 10% from the measured ones, but small ones can be far off, and in four salts with nearly degenerate d orbitals Fe's Mössbauer splittings were mostly 1.6 to 3 times too large."}, "notes": ["Spin–orbit coupling is left out, which can move the gradients at and beside Au. In our tests it moved some heavy elements' by next to nothing, and Bi's in Bi₂Se₃ by over half.", "The gradients are those of the magnetic state, whose order, uneven filling of the orbitals or slight distortion can give a site a gradient or an asymmetry that the structure's symmetry forbids. An NQR line leaves out the hyperfine field of that order, which would split it.", "The remaining notes are on the crystal's structure and ground state.", "r²SCAN can give a metal moments that are too large, or that the real one lacks, and can choose the wrong order."], "caution": "Some of these results are doubtful; see the notes after them.", "structure": {"cell": {"a": 4.001, "b": 7.896, "c": 12.089}, "sites": [["Ni", "2a", 0, 0, 0], ["Pd", "2d", 0.5, 0, 0.5], ["Pd", "4i", 0, 0, 0.3327], ["Pd", "4j", 0.5, 0, 0.1617], ["Au", "4h", 0, 0.253, 0.5], ["Au", "8l", 0, 0.2486, 0.1657]], "relaxed_in": "r²SCAN", "starting_structure": "a calculated one from the Alexandria database"}, "values": {"sites": null}, "ground_state": {"method": "r²SCAN", "program": "dft", "energy_above_hull_meV_per_atom": 42, "magnetic_order": "antiferromagnetic"}, "notes_on_the_results": {"notes": ["The gradients are for atoms at rest. Vzz is the tensor's principal value of largest size, in 10²¹ V/m², and η its asymmetry. C_Q is the size of eQVzz/h, for ¹⁹⁷Au, which has spin 3/2 and Q = +547 mb (Stone, IAEA, INDC(NDS)-0833, 2021). A site's number counts its element's sites in the structure's order. None is given as a value, since a gradient at Au didn't settle.", "The gradient at Au1 didn't settle, since its Vzz of about −4.15 changes by 1.69 on a coarser mesh of k-points.", "At Au2, Vzz = +3.26 along its bonds to Ni and Pd and η = 0.17, so ¹⁹⁷Au has C_Q = 43.1 MHz and its NQR line at 21.6 MHz. A coarser mesh of k-points changes it by 12%.", "Vzz at other sites: Ni +9.59, Pd1 −0.61, Pd2 −0.65, Pd3 −2.64. Vzz at Ni and Pd is unsure, since it changes much with the k-points.", "At another element's site that isn't called unsure, a coarser mesh of k-points may change the gradient by up to a quarter, or by 0.04 × 10²¹ V/m² where it is small.", "The remaining notes are on the crystal's structure and ground state.", "In its magnetic order, a distortion shifts atoms by up to 0.01 Å, which is averaged out in the structure that is given."]}, "run_times": {"this_property": ["r²SCAN single point with electric field gradients (24 atoms, 504 k-points, spin-polarised, 800 eV cutoff): 31 min on 32 vCPUs (AMD EPYC).", "r²SCAN single point with electric field gradients (24 atoms, 240 k-points, spin-polarised, 800 eV cutoff): 30 min on 16 vCPUs (AMD EPYC).", "r²SCAN single point (24 atoms, 288 k-points, spin-polarised): 5.5 min on 16 vCPUs (Intel Xeon).", "Together these used 26 vCPU-hours."]}}